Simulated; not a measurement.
{"series": "Ions by the loss of NH2 from InClₙ(NH2), in the gas", "what_changes": "the number of Cl ligands, n", "about": "These values are gathered from the members' own records, and the series may have further members that aren't given here. A pair of members is compared in the methods that have both. The methods disagree on it if two put it in opposite orders, each by more than any stated margin, and it's otherwise too close to tell if one is within that margin. Signs are counted likewise. A percentage is null where the mean size is within the margin. Agreement between methods doesn't show that they're right.", "quantities": [{"quantity": "the threshold at 0 K of dissociative attachment, with the electron on what is lost, in eV", "methods_and_checks": ["A threshold is the least energy that an electron has to bring for the parts at rest, with no barrier or resonance calculated, and a negative one means that the step gives out energy. Single points in PySCF, in a triple-zeta basis with diffuse functions (quadruple zeta for CCSD(T)), on ωB97X-D3(BJ) structures, with a shared spin–orbit shift and, unless the value is vertical, zero-point energy. A member may never have been made. Each ion has the lowest form that any start reached. Other isomers weren't searched for, and may lie lower. Thresholds of attachment aren't checked against measurements."], "members": [{"member": "e⁻ + In(NH2) → In + NH2⁻", "ωB97M-V": 2.37, "PBE0-D3(BJ)": 2.41, "r²SCAN-D4": 2.4, "B2GP-PLYP-D3(BJ)": 2.41, "CCSD(T)": 2.33}, {"member": "e⁻ + InCl(NH2) → InCl + NH2⁻", "ωB97M-V": 0.26, "PBE0-D3(BJ)": 0.39, "r²SCAN-D4": 0.44, "B2GP-PLYP-D3(BJ)": 0.2, "CCSD(T)": 0.16}, {"member": "e⁻ + InCl2(NH2) → InCl2 + NH2⁻", "ωB97M-V": 2.28, "PBE0-D3(BJ)": 2.24, "r²SCAN-D4": 2.15, "B2GP-PLYP-D3(BJ)": 2.23, "CCSD(T)": 2.26}], "agreement": {"margin": 0.05, "all methods": {"on_each_member's_sign": {"agree": 3, "disagree": 0}, "on_each_pair's_order": {"agree": 3, "disagree": 0}}, "PBE0-D3(BJ) against ωB97M-V": {"on_each_member's_sign": {"agree": 3, "disagree": 0}, "on_each_pair's_order": {"agree": 3, "disagree": 0}, "mean_difference": 0.0433, "mean_absolute_difference_as_percent_of_the_mean_size": 4.3, "mean_absolute_difference_in_changes_between_members_as_percent_of_their_mean_size": 8.1}, "r²SCAN-D4 against ωB97M-V": {"on_each_member's_sign": {"agree": 3, "disagree": 0}, "on_each_pair's_order": {"agree": 3, "disagree": 0}, "mean_difference": 0.0267, "mean_absolute_difference_as_percent_of_the_mean_size": 6.9, "mean_absolute_difference_in_changes_between_members_as_percent_of_their_mean_size": 14.7}, "B2GP-PLYP-D3(BJ) against ωB97M-V": {"on_each_member's_sign": {"agree": 3, "disagree": 0}, "on_each_pair's_order": {"agree": 3, "disagree": 0}, "mean_difference": -0.0233, "mean_absolute_difference_as_percent_of_the_mean_size": 3.1, "mean_absolute_difference_in_changes_between_members_as_percent_of_their_mean_size": 4.7}, "CCSD(T) against ωB97M-V": {"on_each_member's_sign": {"agree": 3, "disagree": 0}, "on_each_pair's_order": {"agree": 3, "disagree": 0}, "mean_difference": -0.0533, "mean_absolute_difference_as_percent_of_the_mean_size": 3.3, "mean_absolute_difference_in_changes_between_members_as_percent_of_their_mean_size": 3.8}}}, {"quantity": "the threshold at 0 K of dissociative ionisation, in eV", "methods_and_checks": ["A threshold is the least energy that an electron has to bring for the parts at rest, with no barrier or resonance calculated, and a negative one means that the step gives out energy. Single points in PySCF, in a triple-zeta basis with diffuse functions (quadruple zeta for CCSD(T)), on ωB97X-D3(BJ) structures, with a shared spin–orbit shift and, unless the value is vertical, zero-point energy. A member may never have been made. Each ion has the lowest form that any start reached. Other isomers weren't searched for, and may lie lower. The check that follows covers only the members that are marked as within it. On 16 measured thresholds of dissociative ionisation (of halomethanes, three hydrides and three carbonyls), ωB97M-V is off by a mean of 0.25 eV (2.1%), which passes the limit of 3% that was set beforehand, as do its trends."], "members": [{"member": "e⁻ + In(NH2) → In⁺ + NH2 + 2 e⁻", "ωB97M-V": 8.81, "PBE0-D3(BJ)": 8.77, "r²SCAN-D4": 8.84, "B2GP-PLYP-D3(BJ)": 8.79, "CCSD(T)": 8.81}, {"member": "e⁻ + InCl2(NH2) → InCl2⁺ + NH2 + 2 e⁻", "ωB97M-V": 11.04, "PBE0-D3(BJ)": 10.92, "r²SCAN-D4": 10.93, "B2GP-PLYP-D3(BJ)": 11.01, "CCSD(T)": 11.1}], "agreement": {"margin": 0.05, "all methods": {"on_each_member's_sign": {"agree": 2, "disagree": 0}, "on_each_pair's_order": {"agree": 1, "disagree": 0}}, "PBE0-D3(BJ) against ωB97M-V": {"on_each_member's_sign": {"agree": 2, "disagree": 0}, "on_each_pair's_order": {"agree": 1, "disagree": 0}, "mean_difference": -0.08, "mean_absolute_difference_as_percent_of_the_mean_size": 0.8, "mean_absolute_difference_in_changes_between_members_as_percent_of_their_mean_size": 3.6}, "r²SCAN-D4 against ωB97M-V": {"on_each_member's_sign": {"agree": 2, "disagree": 0}, "on_each_pair's_order": {"agree": 1, "disagree": 0}, "mean_difference": -0.04, "mean_absolute_difference_as_percent_of_the_mean_size": 0.7, "mean_absolute_difference_in_changes_between_members_as_percent_of_their_mean_size": 6.3}, "B2GP-PLYP-D3(BJ) against ωB97M-V": {"on_each_member's_sign": {"agree": 2, "disagree": 0}, "on_each_pair's_order": {"agree": 1, "disagree": 0}, "mean_difference": -0.025, "mean_absolute_difference_as_percent_of_the_mean_size": 0.3, "mean_absolute_difference_in_changes_between_members_as_percent_of_their_mean_size": 0.4}, "CCSD(T) against ωB97M-V": {"on_each_member's_sign": {"agree": 2, "disagree": 0}, "on_each_pair's_order": {"agree": 1, "disagree": 0}, "mean_difference": 0.03, "mean_absolute_difference_as_percent_of_the_mean_size": 0.3, "mean_absolute_difference_in_changes_between_members_as_percent_of_their_mean_size": 2.7}}}, {"quantity": "the threshold at 0 K of dissociative attachment, with the electron on what remains, in eV", "methods_and_checks": ["A threshold is the least energy that an electron has to bring for the parts at rest, with no barrier or resonance calculated, and a negative one means that the step gives out energy. Single points in PySCF, in a triple-zeta basis with diffuse functions (quadruple zeta for CCSD(T)), on ωB97X-D3(BJ) structures, with a shared spin–orbit shift and, unless the value is vertical, zero-point energy. A member may never have been made. Each ion has the lowest form that any start reached. Other isomers weren't searched for, and may lie lower. Thresholds of attachment aren't checked against measurements."], "members": [{"member": "e⁻ + In(NH2) → In⁻ + NH2", "note": "One determinant may give only part of the spin–orbit lowering of the free In⁻, so thresholds that produce it may be too high.", "ωB97M-V": 2.8, "PBE0-D3(BJ)": 2.57, "r²SCAN-D4": 2.48, "B2GP-PLYP-D3(BJ)": 2.83, "CCSD(T)": 2.75}, {"member": "e⁻ + InCl2(NH2) → InCl2⁻ + NH2", "ωB97M-V": -0.36, "PBE0-D3(BJ)": -0.43, "r²SCAN-D4": -0.51, "B2GP-PLYP-D3(BJ)": -0.47, "CCSD(T)": -0.38}], "agreement": {"margin": 0.05, "all methods": {"on_each_member's_sign": {"agree": 2, "disagree": 0}, "on_each_pair's_order": {"agree": 1, "disagree": 0}}, "PBE0-D3(BJ) against ωB97M-V": {"on_each_member's_sign": {"agree": 2, "disagree": 0}, "on_each_pair's_order": {"agree": 1, "disagree": 0}, "mean_difference": -0.15, "mean_absolute_difference_as_percent_of_the_mean_size": 9.5, "mean_absolute_difference_in_changes_between_members_as_percent_of_their_mean_size": 5.1}, "r²SCAN-D4 against ωB97M-V": {"on_each_member's_sign": {"agree": 2, "disagree": 0}, "on_each_pair's_order": {"agree": 1, "disagree": 0}, "mean_difference": -0.235, "mean_absolute_difference_as_percent_of_the_mean_size": 14.9, "mean_absolute_difference_in_changes_between_members_as_percent_of_their_mean_size": 5.4}, "B2GP-PLYP-D3(BJ) against ωB97M-V": {"on_each_member's_sign": {"agree": 2, "disagree": 0}, "on_each_pair's_order": {"agree": 1, "disagree": 0}, "mean_difference": -0.04, "mean_absolute_difference_as_percent_of_the_mean_size": 4.4, "mean_absolute_difference_in_changes_between_members_as_percent_of_their_mean_size": 4.4}, "CCSD(T) against ωB97M-V": {"on_each_member's_sign": {"agree": 2, "disagree": 0}, "on_each_pair's_order": {"agree": 1, "disagree": 0}, "mean_difference": -0.035, "mean_absolute_difference_as_percent_of_the_mean_size": 2.2, "mean_absolute_difference_in_changes_between_members_as_percent_of_their_mean_size": 0.9}}}]}